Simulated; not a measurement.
{"formula": "Y2MoO5", "space_group": "Pnma", "property": "effective masses", "method": {"name": "r²SCAN+U without spin–orbit coupling or phonons, as the bare bands' conductivity masses, averaged over each edge's carriers at 300 K", "program": "The DFT code and BoltzTraP2 26.3.1"}, "notes": ["A carrier's mass is the harmonic mean over directions.", "The distance to the next band is the least at one k-point, among the states within 0.1 eV of the edge.", "A density-of-states mass is that of one band with both spins which would hold as many carriers.", "The moments are held in their order, which a real crystal may have lost at 300 K. Another order, even of nearly the same energy, can halve or double a heavy mass.", "These masses can depend strongly on the U, and with the same U two codes differed by a quarter in one of our tests. Real carriers in such a crystal may hop as small polarons, which are left out.", "Coordinates of k are in the reciprocal axes of the conventional cell.", "The remaining notes are on the crystal's structure and ground state.", "The gap in r²SCAN+U may be too narrow, but a U on Mo or W can also open a gap in a crystal that is really a metal.", "r²SCAN+U can choose the wrong magnetic order, or give one to a crystal that really has none."], "caution": "Some of these results are doubtful; see the notes after them.", "structure": {"cell": {"a": 9.566, "b": 6.512, "c": 5.84}, "sites": [["Y", "8d", 0.1735, 0.001, 0.0286], ["Mo", "4c", 0.4994, 0.25, 0.9444], ["O", "4c", 0.0037, 0.25, 0.9309], ["O", "4c", 0.1832, 0.25, 0.3392], ["O", "4c", 0.2918, 0.25, 0.8188], ["O", "8d", 0.0901, 0.5306, 0.6562]], "relaxed_in": "r²SCAN+U (U = 2.7 eV on Mo)", "starting_structure": "a calculated one from the Alexandria database"}, "values": {"electron_mass_mₑ": 2.1, "electron_masses_by_direction_mₑ": {"along b": 1.2, "along c": 2.5, "along a": 6.2}, "electron_density_of_states_mass_mₑ": 2.0, "effective_density_of_conduction_states_at_300_K_per_cm3": 7.1e+19, "conduction_bottom_at": "near k = (0.22, 0, 0)", "distance_to_the_next_conduction_band_of_its_spin_eV": 0.0, "distance_to_the_conduction_bottom_of_the_other_spin_eV": 0.14, "hole_mass_mₑ": 3.4, "hole_masses_by_direction_mₑ": {"along b": 2.3, "along c": 3.0, "along a": 9.5}, "hole_density_of_states_mass_mₑ": 3.1, "effective_density_of_valence_states_at_300_K_per_cm3": 1.4e+20, "valence_top_at": "near k = (0.22, 0, 0)", "distance_to_the_next_valence_band_of_its_spin_eV": 0.0, "distance_to_the_valence_top_of_the_other_spin_eV": 1.66}, "ground_state": {"method": "r²SCAN+U", "program": "dft", "energy_above_hull_meV_per_atom": 33, "magnetic_order": "ferromagnetic", "kind_of_order_is_decided_in_this_method": false}, "notes_on_the_results": {"notes": ["The remaining notes are on the crystal's structure and ground state.", "The magnetic order is undecided, since the lowest states are too close to rank with confidence.", "The gap depends on the order: in r²SCAN+U and on the same k-points, another state, with opposed spins and no net moment, has a gap that is 0.46 eV wider.", "A U works against bonds between atoms of Mo or W, and favours moments in their place: in our tests with r²SCAN, it removed the pairs of MoO₂'s measured structure, and took the real La₂Mo₂O₇ from 9 to 67 meV per atom above the hull. Here such atoms have moments and lie near enough to bond, so those moments, the structure and any gap may be false, and the crystal may seem more stable than it is."], "on_the_method": {"known_error": "We have no test on magnets or on bands as narrow as its holes', whose masses depend strongly on the functional and the U, and whose real carriers often hop as small polarons."}}, "run_times": {"this_property": ["r²SCAN+U single point with band energies, 6 runs (32 atoms, 120 k-points, spin-polarised): from 22 s (bands at 2 k-points) to 1.7 min (bands at 320 k-points) on 16 vCPUs (AMD EPYC), summing to 6.5 min.", "BoltzTraP2, band interpolation and Boltzmann transport (32 atoms, 8 bands, 399 irreducible k-points): 5 s on 4 vCPUs (AMD EPYC).", "Together these used 1.7 vCPU-hours."]}}